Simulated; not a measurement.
{"formula": "CdZn2S3", "space_group": "Cc", "property": "core-level shift in X-ray photoemission", "of": {"line": "Cd 3d", "reference": "cadmium, in space group 194"}, "method": {"name": "r²SCAN without spin–orbit coupling, with a core electron taken out of one atom in a supercell of 36 atoms, and the valence electrons relaxed (ΔSCF). Our own script subtracts the reference crystal's result", "program": "VASP 6.6.1, with our DFT code and pydefect 0.10.1 for a charged supercell's images", "known_error": "In our tests on 31 lines of mostly covalent crystals with a gap and no oxygen or halogen, it missed the measured shifts by 0.3 eV on average, usually too high, and by about 0.9 in diamond, AlN and ZnS, while in ionic oxides most shifts were about 1 eV too high."}, "notes": ["The hole leaves the supercell charged. The screening part includes a correction of +0.41 eV for its periodic images, with the electrons' permittivity of 5.4 to 5.5 that our DFT code gives in r²SCAN.", "Counted from the valence band's top, as the known error's measurements of such crystals are too, a shift tells as much of that top as of the atom's charge. Counted from the Fermi level, as most spectra are, the line would lie higher by up to that top's real distance from the conduction band. The top is r²SCAN's, whose error differs between kinds of state, so a small shift between two crystals with unlike tops may be the functional's.", "A positive shift is a higher binding energy than the reference's. The initial-state part is from the level's depth in the ground state, and the screening part is positive where the hole is screened less well than in the reference. Satellites, vibrations and surfaces are left out.", "The level's depth is from the crystal's own cell, and the screening part from two runs of the supercell with the same settings, with the hole and without. There the hole's atom is a species of its own, and the others may have softer PAW files.", "The reference was calculated at its measured structure.", "The remaining notes are on the crystal's structure and ground state.", "The gap in r²SCAN is typically 20 to 30% too narrow, by our tests."], "structure": {"cell": {"a": 6.787, "b": 11.804, "c": 6.76, "beta": 109.08}, "sites": [["Cd", "4a", 0, 0.0869, 0], ["Zn", "4a", 0.0004, 0.417, 0.0028], ["Zn", "4a", 0.0017, 0.2547, 0.5038], ["S", "4a", 0.1053, 0.4185, 0.3696], ["S", "4a", 0.1357, 0.2625, 0.8717], ["S", "4a", 0.1386, 0.0947, 0.3946]], "relaxed_in": "r²SCAN", "starting_structure": "a calculated one from the Alexandria database"}, "values": {"binding_energy_from_the_valence_band_top_eV": 404.13, "binding_energy_shift_eV": -1.07, "initial_state_part_eV": -2.21, "screening_part_eV": 1.14, "counted_from": "the valence band's top", "reference_counted_from": "the Fermi level"}, "ground_state": {"method": "r²SCAN", "program": "our DFT code", "energy_above_hull_meV_per_atom": 10, "magnetic_order": "none"}, "run_times": {"this_property": ["Our DFT code, r²SCAN DFPT permittivity and Born charges with their ground state (12 atoms, 80 k-points, further k-points of its own for the field's response): 46 s on 16 vCPUs (AMD EPYC).", "pydefect, image-charge correction: 2 s on 4 vCPUs (AMD EPYC).", "Its runs, timed or not, include those on its reference."]}}